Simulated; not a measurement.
{"formula": "La8CuIn2", "space_group": "C2/m", "property": "optical response and colour of a metal", "method": {"name": "r²SCAN", "program": "dft", "known_error": "In our tests on 21 metals, its reflectance near 633 nm missed the measured one by 4 percentage points in the median, but by 19 to 28 in copper, TiN and AuAl₂, and in an earlier test by 38 in VN."}, "notes": ["The spectrum is that of independent particles, without local fields or spin–orbit coupling. The free electrons' damping isn't calculated, but taken as 0.1 eV. The transitions between bands are smeared by 0.1 eV, and their lifetimes, which would smooth peaks and dips, are left out.", "A reflectance is a flat surface's at normal incidence, and the colour is that of its mirror reflection in daylight. They and ε are means over polarisations. The film is free-standing and has that mean ε, and the sunlight is AM1.5G. The sphere is far smaller than the wavelength, and a value for a range is a mean over photon energy.", "r²SCAN misplaces the f levels of La, so the transitions from or to them are unreliable.", "The lowest plasmon is taken as the first energy at which ε₁ rises through zero with an ε₂ under 2, or under 5 if that zero is sharp. The strongest peak of energy loss can lie far higher. Over 8 eV ε₁ often grazes zero, so the plasmon can be many eV wide, and another zero could have counted. Its energy hasn't been tested against measurement."], "values": {"unscreened_plasma_energy_of_free_electrons_eV": 2.05, "least_unscreened_plasma_energy_over_polarisations_eV": 1.8, "polarisation_of_plasmon_and_onset": "in the direction in which the crystal conducts best", "lowest_plasmon_eV": 11.28, "interband_onset_eV": null, "reflectance_percent": {"450 nm": 64, "550 nm": 63, "633 nm": 64, "650 nm": 64}, "permittivity_at_633_nm": {"ε1": -8.5, "ε2": 25}, "interband_ε2": {"0.5 eV": 84, "0.75 eV": 58, "1 eV": 45, "1.25 eV": 38, "1.5 eV": 34, "2 eV": 24, "3 eV": 9.9, "5 eV": 4.6}, "plasmonic_quality_−ε1/ε2_at_633_nm": 0.34, "colour_CIELAB": {"L*": 84, "a*": 1, "b*": 0, "C*": 1}, "sunlight_absorbed_by_an_opaque_piece_percent": 36, "daylight_through_a_10_nm_film_percent": 20, "width_of_hyperbolic_range_eV": 0.0, "absorption_of_a_small_sphere_in_water_um2_per_um3": {"400 to 700 nm": 15, "700 to 1350 nm": 4.1}, "mean_interband_ε2_from_800_to_2500_nm": 49}, "structure": {"cell": {"a": 19.202, "b": 5.518, "c": 6.93, "beta": 107.46}, "sites": [["La", "4i", 0.0911, 0, 0.4282], ["La", "4i", 0.153, 0, 0.9476], ["La", "4i", 0.2886, 0, 0.7503], ["La", "4i", 0.4931, 0, 0.2187], ["Cu", "2a", 0, 0, 0], ["In", "4i", 0.3247, 0, 0.3025]], "relaxed_in": "r²SCAN", "starting_structure": "a calculated one from the Alexandria database"}, "ground_state": {"method": "r²SCAN", "program": "dft", "energy_above_hull_meV_per_atom": 20, "magnetic_order": "none"}, "notes_on_the_results": {"notes": ["The free electrons' plasma energy is 2.05 eV (2.3 at 16° from c, 2.0 at 34° from a and 1.8 along b). The plasmon is given for light polarised in the direction in which the crystal conducts best. That polarisation's ε₁ first rises through zero at 0.12 eV, but with an ε₂ of 366 that is too damped to count as a plasmon. The lowest zero that is sharp, or has little loss, is the plasmon at 11.28 eV.", "For light polarised in the direction in which the crystal conducts best, the ε₂ of the transitions between bands is already over 1 at 0.3 eV, the lowest energy that is looked at, so no onset is given. A clear window, in which it stays under 1 just above the plasmon, is looked for only where the plasmon lies under 5 eV.", "At 633 nm, depending on the polarisation, the reflectance runs from 63 to 66%, a contrast of 3 points.", "The absorption of a small sphere of it in water has no strong, clear peak between 0.5 and 5 eV, but rises to 112 μm² per μm³ by 5 eV. The sphere's plasmon needs ε₁ near −3.5 and a small ε₂.", "From 0.3 eV, the lowest energy that is looked at, to 1.54 eV, ε₁ is negative for one polarisation and positive for another. But to count as hyperbolic it has to be larger in size than ε₂ in both, and no such range is 0.05 eV wide. Within that stretch it comes nearest at 0.88 eV, where ε is −10 + 53i at 36° from a and 7.8 + 49i along b."]}, "run_times": {"this_property": ["r²SCAN single point with independent-particle optics (11 atoms, 200 k-points, 100-point k-mesh for the optics, 257 bands, k·p interpolation between the k-points): 73 s on 16 vCPUs (AMD EPYC)."]}}